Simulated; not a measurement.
{"formula": "Mn4Pd15Bi", "space_group": "P4/mmm", "property": "altermagnetism and spin splitting", "method": {"name": "r²SCAN", "program": "dft", "known_error": "Its classing of a given order agreed with a second analysis for all 137 antiferromagnets in our tests, so it is as sure as the calculated order and structure."}, "notes": ["The values leave out spin–orbit coupling.", "The remaining notes are on the crystal's structure and ground state.", "r²SCAN can give a metal moments that are too large, or that the real one lacks, and can choose the wrong order."], "structure": {"cell": {"a": 3.957, "c": 19.564}, "sites": [["Mn", "2g", 0, 0, 0.208], ["Mn", "2g", 0, 0, 0.4017], ["Pd", "1c", 0.5, 0.5, 0], ["Pd", "2e", 0, 0.5, 0.5], ["Pd", "2h", 0.5, 0.5, 0.2066], ["Pd", "2h", 0.5, 0.5, 0.4029], ["Pd", "4i", 0, 0.5, 0.1088], ["Pd", "4i", 0, 0.5, 0.305], ["Bi", "1a", 0, 0, 0]], "relaxed_in": "r²SCAN", "starting_structure": "a calculated one from the Alexandria database"}, "values": {"is_altermagnet": false, "largest_spin_moment_within_a_sphere_μB": 4.2}, "ground_state": {"method": "r²SCAN", "program": "dft", "energy_above_hull_meV_per_atom": 6, "magnetic_order": "antiferromagnetic"}, "notes_on_the_results": {"notes": ["In the calculated order, spins are parallel out to 3.79 Å, and opposed in all of the Mn2–Mn2 pairs at 3.85 Å and in none of the Mn1–Mn1 pairs at 3.96 Å. An element's sites are numbered as they come in the structure. The real crystal's pattern can be another.", "It isn't an altermagnet, since an inversion takes one spin's atoms to the other's, which makes the two spins' bands the same at every k-point. None of the orders that were searched is one."]}}